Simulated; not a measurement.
{"property": "how strain changes a hop's barrier", "host": "bixbyite Y2O3", "formula": "Y2O3", "defect": "an interstitial Ti", "symbol": "Ti_i", "method": "Plane-wave PAW DFT, in a supercell of 160 sites with one k-point away from Γ, Gaussian smearing of 0.01 eV and no symmetry, at 0 K and without vibrations, dispersion or spin–orbit coupling. The starts are the lowest form and the highest saddle of the lowest path for long-range travel that a search with elastic bands had found in r²SCAN, without strain and with an older build. r²SCAN relaxed the atoms to 0.005 eV/Å without strain, and to 0.01 at each strain of the series. The saddle, to twice those forces, came from a minimum-mode search that tested its curvature and order once but not its ends, and was mostly followed by relaxations across that mode and our own Newton steps along it. HSE06 and PBEsol each moved the atoms again, without strain. Each method has its own lattice and elastic constants, and its cutoff's middle is 570 eV in r²SCAN, 510 eV in HSE06 and 510 eV in PBEsol. Each relaxed cell was searched for lower electronic states, with an open shell's net spin held. A strained one starts from the unstrained structure and magnetic order, so another form may come lower under strain. Dipoles come from the stress less the perfect supercell's, averaged over the defect's own symmetry. Charged formation energies have Kumagai and Oba's correction, with r²SCAN's static permittivity and its slope in the strain. Their dipoles take the band edge's own slope, in place of the program's estimated offset. A barrier is a plain difference of energies.", "known_error": "This kind missed its check against measurements. The main methods missed five measured migration volumes, all small, by 93% of their mean size on average. Only one was in a host with a gap, germanium, where r²SCAN has the right sign but over twice the size. No saddle's anisotropy was checked. A migration volume can depend on the supercell's size, mostly in oxides and Ge. In r²SCAN a larger supercell changed 13 of 77 migration volumes by over 10% and 0.5 Å³, with a median of 19% among those. Ten of them were among the 32 in oxides, and two among the five in Ge.", "definitions": "Strain and stress are positive in tension. The conventional cell's a lies along x and its b in the plane of x and y, and tensors are listed as xx, yy, zz, yz, xz and xy. The elastic dipole is minus the formation energy's slope in the strain, with the atoms' chemical potentials fixed. The relaxation volume is that energy's slope in the pressure, where 1 Å³ is 6.24 meV/GPa. It's the crystal's change of volume at a fixed number of sites. An atom's listed neighbours are only its nearest, and may leave out bonds that are over about a tenth longer. A charged defect's values depend on where its electrons go, and have the Fermi level tied to the valence band's top unless they name the conduction band. Where a strain splits either edge, dipoles and slopes take its mean. The barrier is the saddle's energy over the lowest form's, which needn't lie beside it, and leaves out the defect's formation. The migration dipole is the saddle's less the mean over the lowest form's orientations, and a positive migration volume means that pressure raises the barrier. Under biaxial strain the crystal is a film on the named plane with a free face, and under uniaxial stress a bar along the named direction with free sides, both by linear elasticity. Slopes are for the printed orientation under each equivalent plane or direction. The series takes at each sign the one that lowers the energy most, as if the defect could turn, and does so for the form and the saddle separately, so it gives the easiest copy of this hop, which needn't be enough for long-range travel. The barrier's slopes hold only while a strain splits the lowest form's orientations by less than kT.", "notes": ["This charge needn't be the stable one at a given Fermi level.", "The series changes the barrier by more than the margin at which the search met another form. No such rival was strained, so at the larger strains this needn't be the barrier to travel.", "All the methods share a supercell and k-point that needn't have the host's symmetry. Where an unpaired electron has nearly equal orbitals to choose from, that can pick one or turn the dipole.", "At a biaxial strain of +2% in r²SCAN, the saddle may have changed its form, as an atom moved 0.59 Å and its energy is 106 meV lower than the stresses account for.", "At some strains the program doubted the state or energy of the saddle (changed_orbitals)."], "host_crystal": {"space_group": "Ia-3", "a_b_c_Å": {"r²SCAN": [10.609, 10.609, 10.609], "HSE06": [10.587, 10.587, 10.587], "PBEsol": [10.544, 10.544, 10.544]}, "volume_per_atom_Å3": {"r²SCAN": 14.93, "HSE06": 14.83, "PBEsol": 14.65}, "bulk_modulus_GPa": {"r²SCAN": 149, "HSE06": 149, "PBEsol": 149}, "elastic_constants_in_r²SCAN_GPa": {"C11": 223, "C12": 112, "C44": 75}, "band_gap_eV": {"r²SCAN": 4.67, "HSE06": 5.69, "PBEsol": 4.12}, "gap_under_pressure_meV_per_GPa": {"r²SCAN": 27.2, "HSE06": 28.9, "PBEsol": 25.6}}, "lowest_form": {"charge": 2, "net_spin_μB": 2, "structure_in_r²SCAN": {"point_group_within_0.04_Å": "-3", "in_words": "One Ti lies between the sites, with 6 O at 2.18 Å and 6 Y at 2.85 Å. The largest moments, in μB, are 1.38 on Ti.", "nearest_atoms_Å": ["Ti 0.00 0.00 0.00", "O -1.24 1.02 1.47", "O -1.47 -1.24 -1.02", "O 1.02 -1.47 1.24", "O 1.24 -1.02 -1.47", "O 1.47 1.24 1.02", "O -1.02 1.47 -1.24", "Y 0.02 -2.84 -0.33", "Y -2.84 0.33 -0.02", "Y -0.33 -0.02 -2.84", "Y -0.02 2.84 0.33", "Y 2.84 -0.33 0.02", "Y 0.33 0.02 2.84"]}, "Bader_charges_and_volumes_in_r²SCAN": "Ti +1.53 e and 9.4 Å³; the perfect host's O -1.47 e and 16.2 Å³; the perfect host's Y +2.21 e and 12.9 Å³", "elastic_dipole_eV": {"r²SCAN": [8.5, 8.5, 8.5, -1.9, -1.9, 1.9], "HSE06": [8.5, 8.5, 8.5, -1.7, -1.7, 1.7], "PBEsol": [8.4, 8.4, 8.4, -2.1, -2.1, 2.1]}, "relaxation_volume_Å3": {"r²SCAN": 9.1, "HSE06": 9.1, "PBEsol": 9.1}, "relaxation_volume_with_the_Fermi_level_at_the_conduction_band_Å3": {"r²SCAN": 17.8, "HSE06": 18.4, "PBEsol": 17.3}}, "saddle": {"charge": 2, "net_spin_μB": 2, "structure_in_r²SCAN": {"point_group_within_0.04_Å": "1", "in_words": "One Ti lies between the sites, with 3 O at 1.90 to 1.93 Å and 2 Y at 2.69 to 2.75 Å. The host's other largest moves are Y by 0.63 Å, Y by 0.35 Å and Y by 0.32 Å. The largest moments, in μB, are 1.42 on Ti.", "nearest_atoms_Å": ["Ti 0.00 0.00 0.00", "O -0.38 1.72 -0.73", "O -0.62 -0.75 1.66", "O 1.79 -0.25 -0.69", "Y 1.23 -2.23 0.85", "Y -2.36 0.99 1.03", "Y 0.81 0.79 -2.60"]}, "Bader_charges_and_volumes_in_r²SCAN": "Ti +1.33 e and 12.6 Å³", "elastic_dipole_eV": {"r²SCAN": [9.2, 12.2, 14.6, -5.1, -3.0, -4.8], "HSE06": [9.2, 12.2, 14.9, -5.0, -3.2, -5.3], "PBEsol": [8.9, 12.7, 14.8, -4.7, -2.3, -4.8]}, "relaxation_volume_Å3": {"r²SCAN": 12.9, "HSE06": 13.0, "PBEsol": 13.1}, "relaxation_volume_with_the_Fermi_level_at_the_conduction_band_Å3": {"r²SCAN": 21.6, "HSE06": 22.3, "PBEsol": 21.3}}, "hop": {"largest_moves_between_its_ends": "Ti by (1.4, 1.3, 1.3) Å", "barrier_eV": {"r²SCAN": 2.09, "HSE06": 2.16, "PBEsol": 2.07}, "migration_dipole_eV": {"r²SCAN": [0.7, 3.7, 6.1, -5.1, -3.0, -4.8], "HSE06": [0.6, 3.7, 6.4, -5.0, -3.2, -5.3], "PBEsol": [0.5, 4.2, 6.3, -4.7, -2.3, -4.8]}, "migration_volume_Å3": {"r²SCAN": 3.8, "HSE06": 3.9, "PBEsol": 4.0}, "slopes_of_the_barrier": {"meV_per_%_of_biaxial_strain": {"(0 0 1)": {"r²SCAN": 18, "HSE06": 19, "PBEsol": 18}, "(0 1 0)": {"r²SCAN": -30, "HSE06": -34, "PBEsol": -25}, "(1 0 0)": {"r²SCAN": -92, "HSE06": -95, "PBEsol": -101}}, "meV_per_%_of_strain_under_uniaxial_stress": {"[1 1 0]": {"r²SCAN": 65, "HSE06": 71, "PBEsol": 65}, "[1 -1 0]": {"r²SCAN": -51, "HSE06": -56, "PBEsol": -50}, "[1 0 -1]": {"r²SCAN": -49, "HSE06": -52, "PBEsol": -38}, "[1 0 1], [0 1 1]": {"r²SCAN": 24, "HSE06": 23, "PBEsol": 17}, "[0 1 -1]": {"r²SCAN": -97, "HSE06": -98, "PBEsol": -97}}}, "classical_rates_with_an_assumed_prefactor_of_1e13_per_s": {"at_400_°C": {"log10_of_hops_per_s": {"r²SCAN": -2.7, "HSE06": -3.2, "PBEsol": -2.5}, "factor_at_1_GPa_of_pressure": {"r²SCAN": 0.67, "HSE06": 0.66, "PBEsol": 0.65}, "range_of_the_methods_in_decades": 0.7}}}, "agreement_of_the_methods": "Each of the defect's volumes and slopes has 3 methods. Of the 13 that aren't close to zero, they agree on every sign, and their range is a median 7% of the largest size.", "series_in_r²SCAN": {"hydrostatic_pressure": {"volume_change_%": [-1.5, 0.0, 1.5], "pressure_GPa": [2.31, 0.0, -2.16], "lowest_form": {"mean_distance_from_Ti_to_its_6_nearest_O_Å": [2.17, 2.176, 2.182]}, "saddle": {"mean_distance_from_Ti_to_its_3_nearest_O_Å": [1.913, 1.919, 1.922]}, "barrier_eV": [2.146, 2.094, 2.04]}, "biaxial_strain_on_(0 0 1)_unless_another_is_named": {"strain_%": [-2.0, -1.0, 0.0, 1.0, 2.0], "stress_GPa": [-4.7, -2.29, 0.0, 2.16, 4.2], "volume_change_per_unit_strain": 0.99, "lowest_form": {"mean_distance_from_Ti_to_its_6_nearest_O_Å": [2.167, 2.172, 2.176, 2.18, 2.184]}, "saddle": {"plane": ["(0 0 1)", "(0 0 1)", null, "(1 0 0)", "(1 0 0)"], "mean_distance_from_Ti_to_its_3_nearest_O_Å": [1.912, 1.915, 1.919, 1.924, 2.019]}, "barrier_eV": [2.043, 2.073, 2.094, 1.982, 1.702]}, "uniaxial_stress_along_[1 1 0]_unless_another_is_named": {"strain_%": [-1.0, 0.0, 1.0], "stress_GPa": [-1.81, 0.0, 1.76], "volume_change_per_unit_strain": 0.4, "lowest_form": {"direction": ["[1 -1 0]", null, "[1 1 0]"], "mean_distance_from_Ti_to_its_6_nearest_O_Å": [2.172, 2.176, 2.175]}, "saddle": {"direction": ["[1 1 0]", null, "[0 1 -1]"], "mean_distance_from_Ti_to_its_3_nearest_O_Å": [1.918, 1.919, 1.922]}, "barrier_eV": [2.047, 2.094, 2.017]}}, "run_times": ["r²SCAN relaxation and search for lower states of the perfect supercell, in the DFT code (160 atoms): 117 s on 16 vCPUs (AMD EPYC).", "r²SCAN relaxation and search for lower states, in the DFT code (161 atoms): 557 s on 16 vCPUs (Intel Xeon).", "r²SCAN relaxations and searches for lower states under strain of the perfect supercell, in the DFT code, 6 runs (160 atoms): 215 to 550 s each on 16 vCPUs (AMD EPYC).", "r²SCAN relaxations and searches for lower states under strain, in the DFT code (161 atoms): 5,365 s on 16 vCPUs (Intel Xeon).", "r²SCAN saddle search and search for lower states, in the DFT code (161 atoms): 3,180 s on 16 vCPUs (AMD EPYC).", "r²SCAN saddle searches and searches for lower states under strain, in the DFT code (161 atoms): 9,604 s on 16 vCPUs (AMD EPYC).", "HSE06 relaxation and search for lower states of the perfect supercell, in the DFT code (160 atoms): 39 s on one H200.", "HSE06 relaxation and search for lower states, in the DFT code (161 atoms): 48 s on one H100.", "HSE06 saddle search and search for lower states, in the DFT code (161 atoms): 96 s on one H100.", "PBEsol relaxation and search for lower states of the perfect supercell, in the DFT code (160 atoms): 136 s on 8 vCPUs (AMD EPYC).", "PBEsol relaxation and search for lower states, in the DFT code (161 atoms): 359 s on 8 vCPUs (AMD EPYC 9755).", "PBEsol saddle search and search for lower states, in the DFT code (161 atoms): 3,644 s on 8 vCPUs (AMD EPYC 9755)."]}